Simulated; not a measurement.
{"formula": "Sc2MnZn3", "space_group": "P6_3/mmc", "property": "electric field gradients and quadrupole couplings", "method": {"name": "r²SCAN", "program": "dft", "known_error": "In our tests on 74 crystals, none a known magnet or with a U, 83 quadrupole couplings lay typically 10% from the measured ones, but small ones can be far off, and in four salts with nearly degenerate d orbitals Fe's Mössbauer splittings were mostly 1.6 to 3 times too large."}, "notes": ["The gradients are for atoms at rest. Vzz is the tensor's principal value of largest size. A coupling is the size of eQVzz/h, for the isotope's tabulated quadrupole moment Q (Stone, IAEA, INDC(NDS)-0833, 2021).", "The gradients are those of the magnetic state, whose order, uneven filling of the orbitals or slight distortion can give a site a gradient or an asymmetry that the structure's symmetry forbids. Where it makes a site's atoms differ, the largest is given. An NQR line leaves out the hyperfine field of that order, which would split it.", "The remaining notes are on the crystal's structure and ground state.", "r²SCAN can give a metal moments that are too large, or that the real one lacks, and can choose the wrong order."], "caution": "Some of these results are doubtful; see the notes after them.", "structure": {"cell": {"a": 5.237, "c": 8.502}, "sites": [["Sc", "4f", "1/3", "2/3", 0.0617], ["Mn", "2a", 0, 0, 0], ["Zn", "6h", 0.8307, 0.6614, 0.25]], "relaxed_in": "r²SCAN", "starting_structure": "a calculated one from the Alexandria database"}, "values": {"sites": {"Sc": {"Vzz_1e21_V_per_m2": 2.46, "asymmetry": 0.0, "Vzz_axis": "along c (towards a neighbouring Sc)", "isotope": "45Sc", "quadrupole_coupling_size_MHz": 13.1, "highest_NQR_line_MHz": 2.8}, "Mn": {"Vzz_1e21_V_per_m2": null}, "Zn": {"Vzz_1e21_V_per_m2": -2.58, "asymmetry": 0.55, "isotope": "67Zn", "quadrupole_coupling_size_MHz": 7.6, "highest_NQR_line_MHz": 2.17}}}, "ground_state": {"method": "r²SCAN", "program": "dft", "energy_above_hull_meV_per_atom": 6, "magnetic_order": "ferromagnetic"}, "notes_on_the_results": {"notes": ["In 10²¹ V/m², Vzz comes out as +0.16 (asymmetry 0.00) at Mn. That isn't given as a value, since it changes much with the k-points.", "At Zn, a coarser mesh of k-points may change the gradient by up to a quarter, or by 0.04 × 10²¹ V/m² where it is small."]}, "run_times": {"this_property": ["r²SCAN single point with electric field gradients, 2 runs (12 atoms, spin-polarised): 24 s (600 k-points) and 29 s (1,152 k-points) on 16 vCPUs (AMD EPYC)."]}}